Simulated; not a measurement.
{"formula": "KCrP2S7", "space_group": "C2", "property": "infrared spectrum", "method": {"name": "r²SCAN, from the harmonic vibrations at Γ and the Born charges, with those charges from Berry phases, and with the electronic permittivity in HSE06", "program": "dft", "known_error": "In our tests of r²SCAN on 200 measured infrared and Raman lines of 41 crystals, half of the frequencies were within 1.6% and nine in ten within 7%, soft ones worst, but no intensity was compared with a measurement; none of those tests was on a magnet."}, "notes": ["In our tests HSE06's electronic permittivity was 5% below the measured one in MnO, and 7 to 25% below PBEsol+U's in four oxides.", "By symmetry, the optical modes are 14A + 16B, seen in both Raman and infrared spectra.", "Only a few kinds of bond are examined in naming a mode's motion, so it may also stretch others.", "The lines are at their harmonic, transverse frequencies. Stability away from Γ wasn't calculated. Intensities are areas, averaged over directions and for a mole of the formula as it's written. A relative one has the largest as 100. Brackets give the direction of the field that is absorbed. Only the main shares of the kinetic energy are given.", "The remaining notes are on the crystal's structure and ground state.", "r²SCAN can choose the wrong magnetic order, or give one to a crystal that really has none."], "caution": "The crystal's structure or ground state is in some doubt; see the notes after the results.", "values": {"infrared_active_lines": 30, "strongest_line_cm-1": 593, "its_intensity_km_per_mol": 921, "total_intensity_km_per_mol": 3957, "highest_polar_longitudinal_frequency_cm-1": 628, "lines": [{"frequency_cm-1": 29, "symmetry": "B (⊥ b)", "relative_intensity": 2, "raman_active": true, "kinetic_energy": "S 68%, K 29%"}, {"frequency_cm-1": 44, "symmetry": "A (∥ b)", "relative_intensity": 4, "raman_active": true, "kinetic_energy": "K 88%"}, {"frequency_cm-1": 73, "symmetry": "B (⊥ b)", "relative_intensity": 5, "raman_active": true, "kinetic_energy": "K 87%"}, {"frequency_cm-1": 102, "symmetry": "B (⊥ b)", "relative_intensity": 1, "raman_active": true, "kinetic_energy": "S 75%, K 19%", "motion": "turns P₂S₇ groups"}, {"frequency_cm-1": 107, "symmetry": "A (∥ b)", "relative_intensity": 0, "raman_active": true, "kinetic_energy": "S 90%", "motion": "bends P₂S₇ groups"}, {"frequency_cm-1": 109, "symmetry": "B (⊥ b)", "relative_intensity": 5, "raman_active": true, "kinetic_energy": "S 51%, K 41%"}, {"frequency_cm-1": 123, "symmetry": "A (∥ b)", "relative_intensity": 0, "raman_active": true, "kinetic_energy": "S 87%", "motion": "bends P₂S₇ groups"}, {"frequency_cm-1": 153, "symmetry": "B (⊥ b)", "relative_intensity": 0, "raman_active": true, "kinetic_energy": "S 77%", "motion": "bends P₂S₇ groups"}, {"frequency_cm-1": 156, "symmetry": "B (⊥ b)", "relative_intensity": 0, "raman_active": true, "kinetic_energy": "S 78%, Cr 15%", "motion": "bends P₂S₇ groups"}, {"frequency_cm-1": 161, "symmetry": "A (∥ b)", "relative_intensity": 0, "raman_active": true, "kinetic_energy": "S 82%", "motion": "bends P₂S₇ groups"}, {"frequency_cm-1": 188, "symmetry": "A (∥ b)", "relative_intensity": 3, "raman_active": true, "kinetic_energy": "S 68%, P 16%, Cr 16%", "motion": "bends P₂S₇ groups"}, {"frequency_cm-1": 205, "symmetry": "A (∥ b)", "relative_intensity": 0, "raman_active": true, "kinetic_energy": "S 84%", "motion": "bends P₂S₇ groups"}, {"frequency_cm-1": 206, "symmetry": "B (⊥ b)", "relative_intensity": 3, "raman_active": true, "kinetic_energy": "S 57%, Cr 24%, P 18%", "motion": "bends P₂S₇ groups"}, {"frequency_cm-1": 210, "symmetry": "B (⊥ b)", "relative_intensity": 0, "raman_active": true, "kinetic_energy": "S 90%", "motion": "bends P₂S₇ groups"}, {"frequency_cm-1": 234, "symmetry": "A (∥ b)", "relative_intensity": 0, "raman_active": true, "kinetic_energy": "S 92%", "motion": "bends P₂S₇ groups"}, {"frequency_cm-1": 248, "symmetry": "B (⊥ b)", "relative_intensity": 6, "raman_active": true, "kinetic_energy": "S 68%, P 24%", "motion": "bends P₂S₇ groups"}, {"frequency_cm-1": 262, "symmetry": "B (⊥ b)", "relative_intensity": 3, "raman_active": true, "kinetic_energy": "S 77%", "motion": "bends P₂S₇ groups"}, {"frequency_cm-1": 271, "symmetry": "A (∥ b)", "relative_intensity": 23, "raman_active": true, "kinetic_energy": "S 53%, Cr 40%", "motion": "stretches Cr–S"}, {"frequency_cm-1": 290, "symmetry": "B (⊥ b)", "relative_intensity": 70, "raman_active": true, "kinetic_energy": "Cr 53%, S 44%", "motion": "stretches Cr–S"}, {"frequency_cm-1": 307, "symmetry": "A (∥ b)", "relative_intensity": 12, "raman_active": true, "kinetic_energy": "S 78%, P 20%", "motion": "bends P₂S₇ groups"}, {"frequency_cm-1": 307, "symmetry": "A (∥ b)", "relative_intensity": 0, "raman_active": true, "kinetic_energy": "S 88%", "motion": "bends P₂S₇ groups"}, {"frequency_cm-1": 331, "symmetry": "B (⊥ b)", "relative_intensity": 6, "raman_active": true, "kinetic_energy": "S 62%, Cr 37%", "motion": "stretches Cr–S"}, {"frequency_cm-1": 397, "symmetry": "B (⊥ b)", "relative_intensity": 39, "raman_active": true, "kinetic_energy": "S 77%, P 21%", "motion": "stretches P–S antisymmetrically"}, {"frequency_cm-1": 398, "symmetry": "A (∥ b)", "relative_intensity": 0, "raman_active": true, "kinetic_energy": "S 89%", "motion": "stretches P–S symmetrically"}, {"frequency_cm-1": 460, "symmetry": "B (⊥ b)", "relative_intensity": 34, "raman_active": true, "kinetic_energy": "S 72%, P 27%", "motion": "stretches P–S"}, {"frequency_cm-1": 527, "symmetry": "A (∥ b)", "relative_intensity": 9, "raman_active": true, "kinetic_energy": "P 54%, S 46%", "motion": "stretches P–S symmetrically"}, {"frequency_cm-1": 580, "symmetry": "A (∥ b)", "relative_intensity": 11, "raman_active": true, "kinetic_energy": "P 61%, S 39%", "motion": "stretches P–S antisymmetrically"}, {"frequency_cm-1": 584, "symmetry": "B (⊥ b)", "relative_intensity": 30, "raman_active": true, "kinetic_energy": "P 59%, S 40%", "motion": "stretches P–S antisymmetrically"}, {"frequency_cm-1": 593, "symmetry": "A (∥ b)", "relative_intensity": 100, "raman_active": true, "kinetic_energy": "P 63%, S 37%", "motion": "stretches P–S antisymmetrically"}, {"frequency_cm-1": 597, "symmetry": "B (⊥ b)", "relative_intensity": 61, "raman_active": true, "kinetic_energy": "P 60%, S 39%", "motion": "stretches P–S antisymmetrically"}]}, "structure": {"cell": {"a": 8.581, "b": 9.698, "c": 6.406, "beta": 97.12}, "sites": [["K", "2a", 0, 0, 0], ["Cr", "2b", 0, 0.3949, 0.5], ["P", "4c", 0.2028, 0.7406, 0.5777], ["S", "2b", 0, 0.8685, 0.5], ["S", "4c", 0.1476, 0.5666, 0.7236], ["S", "4c", 0.1629, 0.3664, 0.2215], ["S", "4c", 0.1794, 0.2249, 0.6754]], "relaxed_in": "r²SCAN", "starting_structure": "a measured one from the Crystallography Open Database"}, "ground_state": {"method": "r²SCAN", "program": "dft", "energy_above_hull_meV_per_atom": 0, "magnetic_order": "antiferromagnetic"}, "notes_on_the_results": {"notes": ["The Born charges, as means over directions and each element's atoms, are 1.38 for K, 2.09 for Cr, 2.84 for P and −1.31 for S. A line's dipole needn't follow from the mean Born charges, since their principal values run from 0.86 to 2.92 for Cr, from 1.03 to 4.61 for P and from −2.80 to −0.43 for S.", "The remaining notes are on the crystal's structure and ground state.", "Without a U, the gap in r²SCAN of a compound with moments on an open d shell can be several times too narrow."]}, "run_times": {"this_property": ["r²SCAN finite-difference Γ-point phonons with their ground state (22 atoms, 36 k-points, spin-polarised): 8.4 min on 16 vCPUs (AMD EPYC).", "r²SCAN single point with Berry-phase polarisation, 34 runs (22 atoms, 60 k-points, spin-polarised): 15 to 33 s each on 16 vCPUs (AMD EPYC), summing to 16 min.", "HSE06 single point (22 atoms, 12 k-points, spin-polarised): 58 s on 16 vCPUs (AMD EPYC).", "HSE06 DFPT permittivity and Born charges with their ground state (22 atoms, 12 k-points, further k-points of its own for the field's response, spin-polarised): 6.5 min on 32 vCPUs (AMD EPYC).", "Together these used 10 vCPU-hours."]}}